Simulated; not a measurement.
{"formula": "YMgPt2Al2", "space_group": "P-3m1", "property": "plasma frequency and Fermi velocity", "method": {"name": "r²SCAN", "program": "The DFT code and BoltzTraP2 26.3.1", "known_error": "In our tests on 28 metals, its plasma frequencies missed the measured ones by 13% in the median and were mostly too high, most of all in the magnets Fe and FeSn, at 1.7 and 2.6 times the measured."}, "notes": ["BoltzTraP2 interpolated the bands from 572 irreducible k-points. The sums over the Fermi surface are at 300 K, without spin–orbit coupling. The plasma frequency is Drude's, unscreened. All electrons are taken to have one mean free path λ, which isn't calculated. Correlations that make electrons heavier are left out."], "structure": {"cell": {"a": 4.378, "c": 6.598}, "sites": [["Y", "1a", 0, 0, 0], ["Mg", "1b", 0, 0, 0.5], ["Pt", "2d", "1/3", "2/3", 0.2828], ["Al", "2d", "1/3", "2/3", 0.6913]], "relaxed_in": "r²SCAN", "starting_structure": "a calculated one from the Alexandria database"}, "values": {"plasma_frequency_eV": 5.75, "rms_fermi_velocity_1e5_m_per_s": 7.09, "resistivity_times_mean_free_path_1e-16_ohm_m2": 11.2, "lowest_plasma_frequency_eV": 5.39, "highest_plasma_frequency_eV": 5.93, "resistivity_times_mean_free_path_along_best_axis_1e-16_ohm_m2": 10.8, "resistivity_times_mean_free_path_along_worst_axis_1e-16_ohm_m2": 12.0}, "ground_state": {"method": "r²SCAN", "program": "dft", "energy_above_hull_meV_per_atom": 32, "magnetic_order": "none"}, "notes_on_the_results": {"notes": ["The plasma frequency is 5.93 eV in the ab plane and 5.39 along c, with a root mean square of 5.75. On their own k-mesh, these sums have 0.46 states per eV and atom at the Fermi level.", "The resistivity times λ is 10.8 × 10⁻¹⁶ Ω m² in the ab plane and 12.0 along c, with a harmonic mean of 11.2."]}, "run_times": {"this_property": ["r²SCAN single point with band energies, 2 runs (6 atoms, 450 k-points): 13 s (bands at 82 k-points) and 14 s (bands at 238 k-points) on 4 vCPUs.", "r²SCAN single point with band energies, 3 runs (6 atoms, 450 k-points): from 5 s to 10 s (both of those: bands at 320 k-points) on 16 vCPUs (AMD EPYC), summing to 25 s.", "BoltzTraP2, band interpolation and Boltzmann transport, 3 runs (6 atoms, 6 bands): from 10 s (82 irreducible k-points) to 15 s (572 irreducible k-points) on 4 vCPUs (Intel Xeon), summing to 38 s.", "Together these used 11 vCPU-minutes."]}}